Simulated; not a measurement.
{"formula": "Ba2CaNpO6", "space_group": "P2_1/c", "property": "band gap", "method": {"name": "HSE06, without phonons or spin–orbit coupling", "program": "dft", "known_error": "We have no test on such magnets, and in our tests on four magnetic dioxides of actinides HSE06 missed the measured gap by 0.3 eV on average."}, "notes": ["The least direct gap is taken within one spin.", "HSE06's band edges were sought on its k-mesh, at points where the ground state's bands lie at or near their edges, and where its own levels pointed to a narrower gap. So a place that symmetry doesn't fix is usually taken from those bands, and is only rough.", "Spin–orbit coupling, which is left out, splits a partly filled f shell, and may change this gap markedly.", "Coordinates of k are in the reciprocal axes of the conventional cell.", "The remaining notes are on the crystal's structure and ground state.", "A partly filled 5f shell has several states in r²SCAN, and a calculation can end in one that is up to 0.1 eV per atom above the lowest, with another gap and another ranking of the magnetic orders.", "The ground state's moments on neptunium are the spins alone, without the orbital moments that spin–orbit coupling brings. The real moments on neptunium, and their order, may be quite different, or they may vanish.", "r²SCAN puts the filled 5f levels of neptunium too high and the empty ones too low, so the real gap may be much wider than r²SCAN's, as it was by 1.5 to 2 eV in our tests of three dioxides.", "r²SCAN can choose the wrong magnetic order, or give one to a crystal that really has none."], "caution": "The crystal's structure or ground state is in some doubt; see the notes after the results.", "structure": {"cell": {"a": 6.147, "b": 6.102, "c": 10.575, "beta": 125.37}, "sites": [["Ba", "4e", 0.2545, 0.0153, 0.7499], ["Ca", "2a", 0, 0, 0], ["Np", "2d", 0.5, 0, 0.5], ["O", "4e", 0.1985, 0.0098, 0.2654], ["O", "4e", 0.2806, 0.7164, 0.0346], ["O", "4e", 0.3225, 0.2432, 0.0368]], "relaxed_in": "r²SCAN", "starting_structure": "a calculated one from the Alexandria database"}, "values": {"band_gap_eV": 4.21, "gap_type": "between opposite spins", "valence_top_at": "Γ", "conduction_bottom_at": "zone-boundary point k = (0.5, 0, 0)", "least_direct_gap_eV": 4.35, "least_direct_gap_at": "near k = (0.17, 0.23, −0.18)", "band_gap_with_spin_orbit_eV": null}, "ground_state": {"method": "r²SCAN", "program": "dft", "energy_above_hull_meV_per_atom": 0, "band_gap_eV": 2.26, "band_gap_with_spin_orbit_eV": 1.92, "magnetic_order": "ferromagnetic", "kind_of_order_is_decided_in_this_method": false}, "notes_on_the_results": {"notes": ["The valence top is in the minority spin, and the conduction bottom in the other.", "HSE06 with spin–orbit coupling isn't set up here for magnets. The change that the coupling makes in r²SCAN would leave a gap of 3.88 eV, but what it does to this partly filled shell there needn't hold in HSE06.", "The remaining notes are on the crystal's structure and ground state.", "The magnetic order is undecided, since the lowest states are too close to rank with confidence."]}, "run_times": {"this_property": ["HSE06 single point with band energies, 2 runs (20 atoms, 24 k-points, bands at 6 k-points, spin-polarised): 3.1 to 8.6 min each on 16 vCPUs.", "PBEsol+U single point, 2 runs (20 atoms, 8 k-points, spin-polarised): 17 to 19 s each on 4 vCPUs (Intel Xeon).", "PBEsol+U search for the lowest filling of the orbitals (20 atoms, 8 k-points, spin-polarised, light settings): 2.4 min on 4 vCPUs (Intel Xeon).", "Together these used 3.3 vCPU-hours."]}}